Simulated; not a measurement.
{"formula": "CrNbO4", "space_group": "C2/m", "property": "relaxed structure and formation energy", "method": {"name": "r²SCAN+U (U = 1 eV on Cr)", "program": "dft", "known_error": "On oxides and halides with a U in our tests, it missed measured formation enthalpies by 0.03 eV per atom and volumes by 1% on average. Its competing phases and elements may have used any of our builds. Put on one zero, their energies agreed within 0.13 meV per atom in nine of ten, but about one magnetic run in fifty ended in another state."}, "notes": ["A learned potential took the relaxation's first steps, and DFT finished it. No distortion of lower symmetry was looked for, except any that an order of spins or orbitals brings, so the crystal may be unstable against one.", "The hull is built from a list of measured and predicted phases of these elements, in the same method. Most of those were relaxed by a learned potential and then loosely by DFT, which in a few left the potential's cell as it was.", "The energies of the metals with a U, and of O₂, F₂ and Cl₂, each have a shift that is fitted to measured formation enthalpies.", "A label such as O1 counts that element's sites, in the structure's order.", "The formation energy is relative to Cr's fitted energy, bcc Nb and O₂'s fitted energy.", "Its gap is called direct or indirect in the zone of the magnetic cell, which is twice as large as the crystal's primitive cell and folds its bands.", "In our tests on oxides, the gap in r²SCAN with a U missed measured ones by 0.5 eV on average, and was about as often too wide as too narrow.", "r²SCAN+U can choose the wrong magnetic order, or give one to a crystal that really has none."], "values": {"formation_energy_eV_per_atom": -2.755, "energy_above_hull_meV_per_atom": 0, "band_gap_eV": 2.49, "gap_is_direct": true, "least_direct_gap_eV": 2.49, "density_g_per_cm3": 4.62, "volume_Å3_per_atom": 12.51, "magnetic_order": "antiferromagnetic", "kind_of_order_is_decided_in_this_method": true, "net_moment_μB_per_formula_unit": 0.0, "dimensions_of_bonding": 3, "is_polar": false, "nearest_neighbours_Å": {"Nb–O": 1.79, "Cr–O": 1.93}, "neighbours": {"Cr": "6 O at 1.93 to 2.03 Å [CrO₆ octahedron, angles 80 to 99°]", "Nb": "6 O at 1.79 to 2.32 Å [NbO₆ octahedron, uneven bonds, angles 72 to 108°]", "O1": "2 Nb at 1.87 and 2.32 Å and 1 Cr at 1.95 Å", "O2": "1 Nb at 1.79 Å and 1 Cr at 1.93 Å (Nb–O–Cr 172°)", "O3": "3 Cr (2 at 1.98 and 1 at 2.03 Å) and 1 Nb at 2.17 Å", "O4": "2 Nb at 2.00 Å and 1 Cr at 2.01 Å"}, "shortest_distances_of_other_pairs_Å": {"Cr–Cr": 3.01, "Cr–Nb": 3.15, "Nb–Nb": 3.33}, "lowest_mixture_of_other_formulas": [{"formula": "Nb2O5", "space_group": "C2/c", "share_of_atoms": 0.583, "formation_energy_eV_per_atom": -2.995, "structure_is_from": "the Materials Project"}, {"formula": "Cr2O3", "space_group": "R-3c", "share_of_atoms": 0.417, "formation_energy_eV_per_atom": -2.375, "structure_is_from": "the Materials Project"}], "energy_above_that_mixture_meV_per_atom": -19}, "measured": ["Measured on CrNbO4 (alloy, P42/mnm): band gap 2.39 eV (UV-vis diffuse reflectance)."], "structure": {"cell": {"a": 12.337, "b": 3.871, "c": 6.605, "beta": 107.78}, "sites": [["Cr", "4i", 0.204, 0, 0.32], ["Nb", "4i", 0.1044, 0, 0.7305], ["O", "4i", 0.0545, 0, 0.3624], ["O", "4i", 0.1423, 0, 0.0143], ["O", "4i", 0.2606, 0, 0.643], ["O", "4i", 0.3631, 0, 0.3008]], "relaxed_in": "r²SCAN+U (U = 1 eV on Cr)", "before_relaxation": {"source": "a calculated one from the Open Quantum Materials Database", "space_group": "C2/m", "cell": {"a": 12.448, "b": 3.896, "c": 6.666, "beta": 107.83}, "sites": [["Cr", "4i", 0.2036, 0, 0.3207], ["Nb", "4i", 0.1043, 0, 0.7307], ["O", "4i", 0.0548, 0, 0.3632], ["O", "4i", 0.1411, 0, 0.0153], ["O", "4i", 0.2611, 0, 0.6438], ["O", "4i", 0.3629, 0, 0.3007]]}}, "notes_on_the_results": {"notes": ["Through its 6 O, Cr shares edges with 2 Cr and 3 Nb, and corners with 2 Cr (Cr–O–Cr 155°) and 2 Nb. Through its 6 O, Nb shares edges with 3 Cr and 1 Nb, and corners with 2 Cr and 2 Nb (Nb–O–Nb 151°).", "Another structure of this formula, one from the Materials Project in space group Pbcn, lies 4 meV per atom above the crystal, which counts as a tie, and its volume is about 15% smaller.", "The relaxed crystal is itself among the listed phases, one from Alexandria.", "Occupations of the d shells' natural orbitals, out of 1 for each spin, with U = 1 eV on Cr: Cr, majority 0.98, 0.97 × 2, 0.31, 0.30 and minority 0.23 × 2, 0.09 × 3."]}, "run_times": {"relaxation_and_ground_state": ["The learned potential PET-OMat, first guess at the structure, which DFT may not use (12 atoms): 13 s on 4 vCPUs (AMD EPYC).", "r²SCAN+U single point, 15 runs: from 7 s (12 atoms, 36 k-points, light settings) to 15 s (24 atoms, 24 k-points, spin-polarised, light settings) on 4 vCPUs, summing to 2.8 min.", "r²SCAN+U single point, 6 runs (spin-polarised): from 9 s (24 atoms, 24 k-points, light settings) to 16 s (12 atoms, 288 k-points) on 16 vCPUs, summing to 76 s.", "r²SCAN+U relaxation, 2 runs (12 atoms, 72 k-points, spin-polarised, 6 steps): 8 to 9 s each on 16 vCPUs (AMD EPYC).", "r²SCAN+U single point with band energies, 2 runs (24 atoms, 144 k-points, spin-polarised): 29 s (bands at 98 k-points) and 41 s (bands at 20 k-points) on 16 vCPUs.", "Together these used 56 vCPU-minutes."]}}